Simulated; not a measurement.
{"formula": "TlPuSn2I8", "space_group": "P2/m", "property": "orbital make-up of the electronic states", "method": {"name": "r²SCAN+U (U = 1 eV on Pu), with Löwdin's projections of the states", "program": "dft", "known_error": "We haven't tested it with a U on an f shell, and without a U another choice of orbitals often changes a share by 10 to 60% of itself, and typically moves a centre by 0.1 eV, or by 0.3 for an early metal's d and 0.7 for a metal's p."}, "notes": ["The DFT code projects the states on free atoms' orbitals, made orthogonal by Löwdin's method, and our own script averages over energy, so counts and shares are approximate.", "A shell's centre is the mean energy of the middle 80% of its filled states, over all its element's atoms, and its marks are the means around their 10% and 90% points. Its count includes its share of the bonds, so a formally empty shell has one too.", "Energies are from the valence-band top, and states are counted down to −12 eV, or −17 for Tl 6s, Tl 6p, Pu 6d, Sn 5s, Sn 5p and I 5p. A shell may have gaps between its marks, so its centre is a mean and needn't be a level. Weight in a distant band can pull a mark far out, and the centre too.", "The U lowers the filled states of the shell that it acts on and raises the empty ones, so these figures depend on its size.", "In reality the 5f states of Pu are much changed by spin–orbit coupling and by correlation, which are left out, so their figures are only a rough guide.", "The shares of the highest filled and the lowest empty state are means over any states that are degenerate with them. Those within 0.3 eV can differ, since a flatter band nearby can outweigh that state.", "The rest of the states lies in shells that aren't named, such as most elements' outer s, or in no orbital, as between the atoms. Most metals' empty p shells aren't projected on, so their neighbours' counts and shares take in part of that weight.", "The d shell of Pu is wide enough to take in part of the neighbours' states, so its weight in the filled states can be too high.", "These states are calculated without spin–orbit coupling, which would split I 5p, Sn 5p and Tl 6p.", "The remaining notes are on the crystal's structure and ground state.", "r²SCAN+U can choose the wrong magnetic order, or give one to a crystal that really has none."], "caution": "The crystal's structure or ground state is in some doubt; see the notes after the results.", "values": {"filled_shells": {"Tl 6s": {"electrons_per_atom": 2.0, "centre_eV": -4.17, "lower_mark_eV": -5.2, "upper_mark_eV": -0.7}, "Tl 6p": {"electrons_per_atom": 1.0, "centre_eV": null, "lower_mark_eV": null, "upper_mark_eV": -1.4}, "Pu 6d": {"electrons_per_atom": 2.0, "centre_eV": null, "lower_mark_eV": null, "upper_mark_eV": -1.2}, "Pu 5f": {"electrons_per_atom": 5.3, "centre_eV": -1.4, "lower_mark_eV": -2.3, "upper_mark_eV": -0.8}, "Sn 5s": {"electrons_per_atom": 2.0, "centre_eV": -5.66, "lower_mark_eV": -7.6, "upper_mark_eV": -0.6}, "Sn 5p": {"electrons_per_atom": 1.6, "centre_eV": null, "lower_mark_eV": null, "upper_mark_eV": -1.9}, "I 5p": {"electrons_per_atom": 5.2, "centre_eV": -1.92, "lower_mark_eV": -3.4, "upper_mark_eV": -0.8}}, "shares_within_0.3_eV_of_the_valence_band_top_percent": {"I 5p": 70, "Sn 5s": 15, "Tl 6s": 8, "Pu 5f": 4, "Sn 5p": 1, "Pu 6d": 1, "Tl 6p": 1, "the rest": 1}, "shares_within_0.3_eV_of_the_conduction_band_bottom_percent": {"Pu 5f": 90, "I 5p": 8, "Sn 5p": 1, "the rest": 1}, "shares_of_the_highest_filled_state_percent": {"I 5p": 68, "Sn 5s": 14, "Tl 6s": 11, "Pu 5f": 4, "Sn 5p": 1, "the rest": 1}, "shares_of_the_lowest_empty_state_percent": {"Pu 5f": 90, "I 5p": 8, "Sn 5p": 1, "the rest": 1}, "other_spins_edge_below_the_valence_band_top_eV": 0.09, "other_spins_edge_above_the_conduction_band_bottom_eV": 1.13, "top_and_bottom_have_opposite_spins": false}, "structure": {"cell": {"a": 7.364, "b": 9.44, "c": 7.797, "beta": 90.69}, "sites": [["Tl", "1a", 0, 0, 0], ["Pu", "1b", 0, 0.5, 0], ["Sn", "2l", 0.5, 0.2464, 0.5], ["I", "2m", 0.2667, 0, 0.6367], ["I", "2n", 0.2373, 0.5, 0.6687], ["I", "4o", 0.2568, 0.2714, 0.1583]], "relaxed_in": "r²SCAN+U (U = 1 eV on Pu)", "starting_structure": "a calculated one from the Alexandria database"}, "ground_state": {"method": "r²SCAN+U", "program": "dft", "energy_above_hull_meV_per_atom": 44, "magnetic_order": "ferromagnetic", "kind_of_order_is_decided_in_this_method": false}, "notes_on_the_results": {"notes": ["Part of Tl 6p lies far down, among the s bands, which pull its lower mark down to −12.3 eV, and can pull its centre too, which comes out at −3.86 eV, so neither is given as a value.", "Part of Pu 6d lies far down, among the s bands, which pull its lower mark down to −12.2 eV, and can pull its centre too, which comes out at −3.88 eV, so neither is given as a value.", "Part of Sn 5p lies far down, among the s bands, which pull its lower mark down to −10.8 eV, and can pull its centre too, which comes out at −3.59 eV, so neither is given as a value.", "The remaining notes are on the crystal's structure and ground state.", "The ground state's moments on plutonium are the spins alone, without the orbital moments that spin–orbit coupling brings. The real moments on plutonium, and their order, may be quite different, or they may vanish.", "The magnetic order is undecided, since the lowest states are too close to rank with confidence. The spins lie 7.4 Å or more apart and hardly couple, so they would be paramagnetic at all but the lowest temperatures.", "The gap depends on the order: in r²SCAN+U and on the same k-points, another state, with opposed spins and no net moment, has a gap that is 0.06 eV wider.", "The electrons with a U may settle in several states, and this is the lowest that a search found in this cell."]}, "run_times": {"this_property": ["r²SCAN+U single point with density of states (12 atoms, 48 k-points, 336-point k-mesh for the density of states, spin-polarised): 4.9 min on 16 vCPUs (Intel Xeon)."]}}